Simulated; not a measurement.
{"formula": "Bi3PS3", "space_group": "P2_1/m", "property": "infrared spectrum", "method": {"name": "r²SCAN+rVV10, from the harmonic vibrations at Γ and the Born charges, with the response to a field in r²SCAN", "program": "dft", "known_error": "In our tests of r²SCAN on 200 measured infrared and Raman lines of 41 crystals, half of the frequencies were within 1.6% and nine in ten within 7%, soft ones worst, but no intensity was compared with a measurement."}, "notes": ["By symmetry, the optical modes are 14Ag + 7Bg, seen in Raman spectra alone; and 6Au + 12Bu, seen in infrared spectra alone.", "Only a few kinds of bond are examined in naming a mode's motion, so it may also stretch others.", "The lines are at their harmonic, transverse frequencies, and a negative one is imaginary. Stability away from Γ wasn't calculated. Intensities are areas, averaged over directions and for a mole of the formula as it's written. A relative one has the largest as 100, and is null where symmetry forbids the line. Brackets give the direction of the field that is absorbed. Only the main shares of the kinetic energy are given.", "The remaining notes are on the crystal's structure and ground state.", "Without spin–orbit coupling, the gap in r²SCAN+rVV10 of a compound of Pb, Bi or Po can be far wider than the real one, as it is in PbTe and Bi₂Te₃.", "With spin–orbit coupling a gap in r²SCAN+rVV10 is usually too narrow, so it needn't be nearer the real one than the gap without."], "caution": "Some of these results are doubtful; see the notes after them.", "structure": {"cell": {"a": 8.073, "b": 4.076, "c": 11.437, "beta": 99.78}, "sites": [["Bi", "2e", 0.0944, 0.25, 0.3549], ["Bi", "2e", 0.2275, 0.25, 0.8982], ["Bi", "2e", 0.5968, 0.25, 0.3552], ["P", "2e", 0.1687, 0.25, 0.6498], ["S", "2e", 0.0255, 0.25, 0.1279], ["S", "2e", 0.5409, 0.25, 0.124], ["S", "2e", 0.6688, 0.25, 0.6258]], "relaxed_in": "r²SCAN+rVV10", "starting_structure": "a calculated one from the Alexandria database"}, "values": {"infrared_active_lines": 18, "strongest_line_cm-1": null, "as_calculated_for_the_unstable_structure": {"strongest_line_cm-1": null, "its_intensity_km_per_mol": null, "total_intensity_km_per_mol": 10919, "highest_polar_longitudinal_frequency_cm-1": 306, "lines": [{"frequency_cm-1": -38, "symmetry": "Au (∥ b)", "relative_intensity": 100, "raman_active": false, "kinetic_energy": "Bi 46%, S 37%, P 17%", "motion": "stretches Bi–S"}, {"frequency_cm-1": -7, "symmetry": "Bg", "relative_intensity": null, "raman_active": true, "kinetic_energy": "Bi 90%"}, {"frequency_cm-1": 29, "symmetry": "Ag", "relative_intensity": null, "raman_active": true, "kinetic_energy": "Bi 90%"}, {"frequency_cm-1": 31, "symmetry": "Bg", "relative_intensity": null, "raman_active": true, "kinetic_energy": "Bi 84%"}, {"frequency_cm-1": 34, "symmetry": "Bu (⊥ b)", "relative_intensity": 0, "raman_active": false, "kinetic_energy": "Bi 92%"}, {"frequency_cm-1": 42, "symmetry": "Ag", "relative_intensity": null, "raman_active": true, "kinetic_energy": "Bi 92%"}, {"frequency_cm-1": 53, "symmetry": "Ag", "relative_intensity": null, "raman_active": true, "kinetic_energy": "Bi 89%"}, {"frequency_cm-1": 54, "symmetry": "Au (∥ b)", "relative_intensity": 25, "raman_active": false, "kinetic_energy": "Bi 78%"}, {"frequency_cm-1": 63, "symmetry": "Bu (⊥ b)", "relative_intensity": 23, "raman_active": false, "kinetic_energy": "Bi 80%, S 17%"}, {"frequency_cm-1": 66, "symmetry": "Bg", "relative_intensity": null, "raman_active": true, "kinetic_energy": "Bi 92%"}, {"frequency_cm-1": 70, "symmetry": "Ag", "relative_intensity": null, "raman_active": true, "kinetic_energy": "Bi 92%"}, {"frequency_cm-1": 71, "symmetry": "Au (∥ b)", "relative_intensity": 16, "raman_active": false, "kinetic_energy": "Bi 86%"}, {"frequency_cm-1": 73, "symmetry": "Bg", "relative_intensity": null, "raman_active": true, "kinetic_energy": "S 52%, Bi 30%, P 18%", "motion": "stretches Bi–S"}, {"frequency_cm-1": 75, "symmetry": "Ag", "relative_intensity": null, "raman_active": true, "kinetic_energy": "Bi 75%, S 20%"}, {"frequency_cm-1": 79, "symmetry": "Bu (⊥ b)", "relative_intensity": 3, "raman_active": false, "kinetic_energy": "Bi 84%"}, {"frequency_cm-1": 108, "symmetry": "Ag", "relative_intensity": null, "raman_active": true, "kinetic_energy": "Bi 72%, S 25%"}, {"frequency_cm-1": 111, "symmetry": "Bu (⊥ b)", "relative_intensity": 39, "raman_active": false, "kinetic_energy": "Bi 45%, S 35%, P 19%"}, {"frequency_cm-1": 116, "symmetry": "Bu (⊥ b)", "relative_intensity": 19, "raman_active": false, "kinetic_energy": "Bi 66%, S 26%"}, {"frequency_cm-1": 121, "symmetry": "Ag", "relative_intensity": null, "raman_active": true, "kinetic_energy": "S 65%, Bi 21%", "motion": "stretches Bi–S"}, {"frequency_cm-1": 130, "symmetry": "Au (∥ b)", "relative_intensity": 0, "raman_active": false, "kinetic_energy": "S 91%", "motion": "stretches Bi–S"}, {"frequency_cm-1": 131, "symmetry": "Bg", "relative_intensity": null, "raman_active": true, "kinetic_energy": "S 93%", "motion": "stretches Bi–S"}, {"frequency_cm-1": 136, "symmetry": "Ag", "relative_intensity": null, "raman_active": true, "kinetic_energy": "S 63%, Bi 29%", "motion": "stretches Bi–S"}, {"frequency_cm-1": 149, "symmetry": "Bu (⊥ b)", "relative_intensity": 5, "raman_active": false, "kinetic_energy": "S 80%, Bi 20%", "motion": "stretches Bi–S"}, {"frequency_cm-1": 170, "symmetry": "Bu (⊥ b)", "relative_intensity": 17, "raman_active": false, "kinetic_energy": "S 66%, Bi 18%, P 16%", "motion": "stretches Bi–S"}, {"frequency_cm-1": 184, "symmetry": "Ag", "relative_intensity": null, "raman_active": true, "kinetic_energy": "S 63%, P 27%", "motion": "stretches Bi–S"}, {"frequency_cm-1": 188, "symmetry": "Bu (⊥ b)", "relative_intensity": 13, "raman_active": false, "kinetic_energy": "P 47%, S 43%"}, {"frequency_cm-1": 192, "symmetry": "Au (∥ b)", "relative_intensity": 0, "raman_active": false, "kinetic_energy": "S 100%", "motion": "stretches Bi–S"}, {"frequency_cm-1": 199, "symmetry": "Bg", "relative_intensity": null, "raman_active": true, "kinetic_energy": "S 100%", "motion": "stretches Bi–S"}, {"frequency_cm-1": 205, "symmetry": "Ag", "relative_intensity": null, "raman_active": true, "kinetic_energy": "P 61%, S 29%"}, {"frequency_cm-1": 226, "symmetry": "Ag", "relative_intensity": null, "raman_active": true, "kinetic_energy": "S 97%", "motion": "stretches Bi–S"}, {"frequency_cm-1": 241, "symmetry": "Bu (⊥ b)", "relative_intensity": 0, "raman_active": false, "kinetic_energy": "S 79%, P 19%", "motion": "stretches Bi–S"}, {"frequency_cm-1": 252, "symmetry": "Au (∥ b)", "relative_intensity": 1, "raman_active": false, "kinetic_energy": "P 65%, S 34%"}, {"frequency_cm-1": 253, "symmetry": "Bu (⊥ b)", "relative_intensity": 0, "raman_active": false, "kinetic_energy": "S 74%, P 18%", "motion": "stretches Bi–S"}, {"frequency_cm-1": 255, "symmetry": "Bg", "relative_intensity": null, "raman_active": true, "kinetic_energy": "P 66%, S 33%"}, {"frequency_cm-1": 265, "symmetry": "Ag", "relative_intensity": null, "raman_active": true, "kinetic_energy": "S 51%, P 44%"}, {"frequency_cm-1": 272, "symmetry": "Bu (⊥ b)", "relative_intensity": 10, "raman_active": false, "kinetic_energy": "S 72%, P 23%", "motion": "stretches Bi–S"}, {"frequency_cm-1": 287, "symmetry": "Bu (⊥ b)", "relative_intensity": 3, "raman_active": false, "kinetic_energy": "S 61%, P 35%", "motion": "stretches Bi–S"}, {"frequency_cm-1": 299, "symmetry": "Ag", "relative_intensity": null, "raman_active": true, "kinetic_energy": "S 74%, P 22%", "motion": "stretches Bi–S"}, {"frequency_cm-1": 311, "symmetry": "Ag", "relative_intensity": null, "raman_active": true, "kinetic_energy": "S 87%", "motion": "stretches Bi–S"}]}}, "ground_state": {"method": "r²SCAN+rVV10", "program": "dft", "energy_above_hull_meV_per_atom": 71, "magnetic_order": "none"}, "notes_on_the_results": {"notes": ["The mode at 38i cm⁻¹ would give the strongest line if its frequency were real. No line or strength counts as a value, since the structure is unstable.", "The Born charges, as means over directions and each element's atoms, are 5.94 for Bi, −5.57 for P and −4.08 for S. A line's dipole needn't follow from the mean Born charges, since their principal values run from 3.56 to 9.32 for Bi, from −7.79 to −3.28 for P and from −8.70 to −1.86 for S.", "An imaginary frequency means that in r²SCAN+rVV10 the crystal would distort along that vibration. Moving the atoms along the vibration at 38i cm⁻¹ would lower the space group to P2_1.", "Spin–orbit coupling closes the gap in r²SCAN+rVV10, so these values, which leave it out, may be far off.", "The remaining notes are on the crystal's structure and ground state.", "The crystal's relaxation moved far from the starting structure."]}, "run_times": {"this_property": ["r²SCAN+rVV10 finite-difference Γ-point phonons with their ground state, 2 runs (14 atoms): 5.8 min (100 k-points) and 18 min (432 k-points) on 16 vCPUs (Intel Xeon).", "r²SCAN DFPT permittivity and Born charges with their ground state (14 atoms, 100 k-points, 384-point k-mesh for the density and further k-points of its own for the field's response): 2.3 min on 16 vCPUs (Intel Xeon).", "Together these used 6.9 vCPU-hours."]}}